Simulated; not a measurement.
{"formula": "KBaCuBr4", "space_group": "P2_1/m", "property": "effective masses", "method": {"name": "r²SCAN+rVV10 without spin–orbit coupling or phonons, as the bare bands' conductivity masses, averaged over each edge's carriers at 300 K", "program": "The DFT code and BoltzTraP2 26.3.1", "known_error": "We have no test on bands as narrow as its holes', whose masses depend strongly on the functional, and whose real carriers often hop as small polarons, while in our tests the electrons' masses of 12 semiconductors were 8% off HSE06's."}, "notes": ["A carrier's mass is the harmonic mean over directions.", "The distance to the next band is the least at one k-point, among the states within 0.1 eV of the edge.", "Coordinates of k are in the reciprocal axes of the conventional cell.", "The remaining notes are on the crystal's structure and ground state.", "r²SCAN binds monovalent Cu in halides too weakly against divalent Cu and the metal, by 0.3 to 0.5 eV for each Cu atom in our tests against measurement. So it makes the real CuCl, CuBr and CuI unstable, and halides with less Cu too stable.", "r²SCAN+rVV10 puts Cu's and Ag's filled d levels too high, so such a compound's gap is typically 1 to 2 eV too narrow, and can close."], "values": {"electron_mass_mₑ": 0.38, "electron_masses_by_direction_mₑ": {"at 3° from c": 0.35, "along b": 0.36, "at 3° from the normal to the bc plane": 0.46}, "electron_density_of_states_mass_mₑ": 0.38, "effective_density_of_conduction_states_at_300_K_per_cm3": 5.8e+18, "conduction_bottom_at": "Γ", "distance_to_the_next_conduction_band_eV": 0.81, "hole_mass_mₑ": 3.2, "hole_masses_by_direction_mₑ": {"along b": 1.1, "at 5° from the normal to the bc plane": 21, "at 5° from c": 36}, "hole_density_of_states_mass_mₑ": 6.1, "effective_density_of_valence_states_at_300_K_per_cm3": 3.8e+20, "valence_top_at": "zone-boundary point k = (0.5, 0, 0)", "distance_to_the_next_valence_band_eV": 0.01}, "structure": {"cell": {"a": 7.044, "b": 7.207, "c": 9.017, "beta": 108.44}, "sites": [["K", "2e", 0.2461, 0.25, 0.4373], ["Ba", "2e", 0.2664, 0.25, 0.9428], ["Cu", "2e", 0.7298, 0.25, 0.8064], ["Br", "2e", 0.9021, 0.25, 0.0869], ["Br", "2e", 0.9099, 0.25, 0.6209], ["Br", "4f", 0.488, 0.507, 0.7499]], "relaxed_in": "r²SCAN+rVV10", "starting_structure": "a calculated one from the Alexandria database"}, "ground_state": {"method": "r²SCAN+rVV10", "program": "dft", "energy_above_hull_meV_per_atom": 29, "magnetic_order": "none"}, "run_times": {"this_property": ["r²SCAN+rVV10 single point with band energies, 6 runs (14 atoms, 24 k-points): from 6 s (bands at 40 k-points) to 37 s (bands at 320 k-points) on 16 vCPUs, summing to 2.1 min.", "r²SCAN+rVV10 single point with band energies (14 atoms, 24 k-points, bands at 1 k-point): 12 s on 4 vCPUs (Intel Xeon).", "BoltzTraP2, band interpolation and Boltzmann transport (14 atoms, 7 bands, 560 irreducible k-points): 20 s on 4 vCPUs (AMD EPYC).", "Together these used 37 vCPU-minutes."]}}